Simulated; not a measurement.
{"formula": "Al2Po3", "space_group": "Imm2", "property": "spin–orbit splittings at the band edges", "method": {"name": "r²SCAN with spin–orbit coupling", "program": "dft", "known_error": "In our tests on 11 semiconductors with no atom heavier than tellurium, r²SCAN's split-off energies were typically 5% under the measured ones (in Carrier and Wei, arXiv:cond-mat/0403409), while its gaps are usually too narrow, and its spin splittings have had only one test against measurement (Sakano et al., arXiv:1205.3005)."}, "notes": ["The bands, and so the gap, were made self-consistent with spin–orbit coupling, with no atom moved.", "Coordinates of k are in the reciprocal axes of the conventional cell.", "The remaining notes are on the crystal's structure and ground state.", "Nearly all the compounds of Po from which the hull is built are copies of like elements' compounds, so a missing competing phase is likelier than usual.", "The ground state's two gaps alone don't show whether spin–orbit coupling has inverted the bands.", "Without spin–orbit coupling, the gap in r²SCAN+rVV10 of a compound of Pb, Bi or Po can be far wider than the real one, as it is in PbTe and Bi₂Te₃.", "With spin–orbit coupling a gap in r²SCAN+rVV10 is usually too narrow, unless the bands are inverted, so it needn't be nearer the real one than the gap without."], "caution": "Some of these results are doubtful; see the notes after them.", "values": {"r²SCAN_gap_without_the_coupling_eV": 0.42, "r²SCAN_gap_with_the_coupling_eV": 0.18, "valence_top_at": "near k = (0, 0.08, 0)", "conduction_bottom_at": "near k = (0, 0.05, 0)", "valence_spin_splitting_meV": 60, "conduction_spin_splitting_meV": 130, "conduction_spin_splitting_coefficient_α_eV_Å": 2.6}, "structure": {"cell": {"a": 4.293, "b": 12.948, "c": 6.23}, "sites": [["Al", "4d", 0, 0.1613, 0], ["Po", "2a", 0, 0, 0.2631], ["Po", "4d", 0, 0.3463, 0.2176]], "relaxed_in": "r²SCAN+rVV10", "starting_structure": "a guess, made by putting other elements into another crystal's structure, with its cell estimated from like compounds, by learned potentials and a fit to DFT's volumes"}, "ground_state": {"method": "r²SCAN+rVV10", "program": "dft", "energy_above_hull_meV_per_atom": 19, "magnetic_order": "none"}, "notes_on_the_results": {"notes": ["In so narrow a gap the coupling may have inverted the bands, which this calculation doesn't check.", "Without the coupling, neither edge is a threefold level that lies clear of the other bands, so no split-off energy is given.", "Spins at the valence edge: the band's two branches lie 60 meV apart. The edge lies 0.038 Å⁻¹ from Γ, where time reversal makes them meet, and 30 meV higher than the band there. Near Γ they part by 2αk, with α of 3.03 eV Å along [1 0 0], 1.10 along [0 1 0], and next to nothing at right angles to both. But the edge lies in a direction in which they part far less, so it has been moved by something else, and no linear coefficient describes it.", "Spins at the conduction edge: the band's two branches lie 127 meV apart. The edge lies 0.026 Å⁻¹ from Γ, where time reversal makes them meet, and 39 meV lower than the band there. Near Γ they part by 2αk, with a linear coefficient α of 2.61 eV Å along [0 1 0], 2.12 along [1 0 0], and next to nothing at right angles to both. The spins turn the opposite way to k as k goes round the point, in Dresselhaus's pattern. Their component along any one axis makes up at most 53% of their squared length, with each direction of k weighted by its splitting squared. Rashba's pattern makes up 0% of the spins' squared length, with the same weights.", "The remaining notes are on the crystal's structure and ground state.", "The crystal lies 19 meV per atom above another structure of this formula, one built by analogy with a form of Al₂Te₃, in space group P2_1/c."]}, "run_times": {"this_property": ["r²SCAN single point, 2 runs (5 atoms): 7 s (48 k-points) and 8 s (240 k-points) on 4 vCPUs.", "r²SCAN single point with band energies, 2 runs (5 atoms, 135 k-points): 6 s (bands at 8 k-points) and 18 s (bands at 136 k-points) on 4 vCPUs (AMD EPYC).", "r²SCAN+SOC single point with band energies (5 atoms, 120 k-points, with a search for the band edges over many further k-points): 75 s on 16 vCPUs (Intel Xeon).", "Together these used 23 vCPU-minutes."]}}